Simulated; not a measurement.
{"formula": "AgCu(SO4)2", "space_group": "R-3", "property": "magnetic ordering temperature, exchange couplings and magnons", "method": {"name": "r²SCAN+U (U = 3 eV on Cu) fit to collinear orders' energies, with a classical Monte Carlo", "program": "The DFT code and UppASD 6.0.2", "known_error": "Our tests had too few crystals with such spins to give its error."}, "notes": ["These values belong to the calculated collinear order, which may well not be the real one, and another order would have others.", "The couplings are from the energies of collinear orders, with the relaxed crystal held. 6 runs were made, in cells of up to 24 atoms. The k-meshes have 80 to 98 points.", "They are fitted to E = −Σ J e·e over pairs of unit vectors, so a positive J favours parallel spins. There are 3 couplings, out to 9.1 Å, which take in those of longer bonds. The fit has no separate term for one bond within that reach, at 8.07 Å, so its coupling is either missing or taken in by others. They have as many terms as there are energies, so nothing tests the fit.", "Without a U, this fit gave KCuF₃ five times its measured temperature, so with spins on Cu its temperatures may be far too high.", "The Curie–Weiss temperature is much rougher than an ordering temperature, and can have the wrong sign where couplings compete.", "A coupling's neighbours are the number of such pairs that an atom of its first site has, on average.", "With the same couplings, quantum spins S would have mean-field and Curie–Weiss temperatures (S + 1)/S times as large as these classical ones.", "With a U the couplings and magnons may still be too strong. Classical spins order too low, which can hide that in the temperature.", "The remaining notes are on the crystal's structure and ground state.", "In our tests on ten oxides and oxychlorides of divalent Cu, the gap in r²SCAN with a U missed measured ones by 0.4 eV on average, and was from 1.0 too narrow to 0.4 too wide.", "r²SCAN+U can choose the wrong magnetic order, or give one to a crystal that really has none.", "Where Cu is beyond divalent, the gap and the moments can be false: r²SCAN with a U gave both to LaCuO₃, whose films are paramagnetic metals (Wang et al., arXiv:2504.07369, 2025)."], "caution": "Some of these results are doubtful; see the notes after them.", "values": {"curie_temperature_K": 40, "mean_field_temperature_K": 82, "curie_weiss_temperature_K": 82, "model_keeps_the_order": true, "magnon_bandwidth_meV": 32, "mean_spins_with_what_they_induce_μB": {"Cu": 2.0}, "chief_couplings": [{"pair": "Cu–Cu", "distance_Å": 4.66, "neighbours": 6, "J_meV": 3.54}, {"pair": "Cu–Cu", "distance_Å": 7.77, "neighbours": 6, "J_meV": 0.05}, {"pair": "Cu–Cu", "distance_Å": 9.06, "neighbours": 6, "J_meV": -0.05}]}, "structure": {"cell": {"a": 4.657, "c": 21.885}, "sites": [["Ag", "3a", 0, 0, 0], ["Cu", "3b", 0, 0, 0.5], ["S", "6c", 0, 0, 0.2436], ["O", "6c", 0, 0, 0.3105], ["O", "18f", 0.015, 0.3095, 0.2218]], "relaxed_in": "r²SCAN+U (U = 3 eV on Cu)", "starting_structure": "a calculated one from the Alexandria database"}, "ground_state": {"method": "r²SCAN+U", "program": "dft", "energy_above_hull_meV_per_atom": 78, "magnetic_order": "ferromagnetic", "kind_of_order_is_decided_in_this_method": false}, "notes_on_the_results": {"notes": ["All of one atom's couplings add up to: Cu +21.2 meV.", "This order isn't quite stable in the model, but cooling it in UppASD finds nothing that is lower by a thousandth of its energy.", "In one direction its order has next to no stiffness, since its layers or chains are hardly coupled or since couplings cancel, and a lone layer or chain of such spins never quite orders. So the Monte Carlo's figure is only an estimate: the temperature at which the order spreads across the finite sample that was simulated, or across one of its layers. Whether and where the real crystal orders would depend on its anisotropy and on quantum fluctuations, which are left out.", "The magnons are from linear spin-wave theory without anisotropy, and some spins twist almost freely, at least in one direction, so no stiffness is given for the long waves.", "The remaining notes are on the crystal's structure and ground state.", "The magnetic order is undecided, since the lowest states are too close to rank with confidence.", "The gap depends on the order: in r²SCAN+U and on the same k-points, another state, with opposed spins and no net moment, has a gap that is 0.15 eV wider."]}, "run_times": {"this_property": ["r²SCAN+U single point, 6 runs (24 atoms, spin-polarised): from 15 s (98 k-points) to 47 s (80 k-points) on 16 vCPUs (Intel Xeon), summing to 2.8 min.", "UppASD, classical Heisenberg Monte Carlo temperature scan with the model's ground state and spin waves (1 spin and 9 couplings per cell, supercells of some thousands of spins): 34 s on 16 vCPUs (Intel Xeon).", "Together these used 54 vCPU-minutes."]}}